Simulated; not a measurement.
{"formula": "Pm2NpN4", "space_group": "Pbam", "property": "effective masses", "method": {"name": "r²SCAN without spin–orbit coupling or phonons, as the bare bands' conductivity masses, averaged over each edge's carriers at 300 K", "program": "Our DFT code and BoltzTraP2 26.3.1"}, "notes": ["A carrier's mass is the harmonic mean over directions.", "The distance to the next band is the least at one k-point, among the states within 0.1 eV of the edge.", "Real 4f levels, which are left out, can lie within the gap, and then take the place of a band edge.", "The moments are held in their order, which a real crystal may have lost at 300 K. Another order, even of nearly the same energy, can halve or double a heavy mass.", "Values are capped at 50 mₑ. A heavier mass is only rough, and the interpolation's noise can make it far too light.", "In reality an actinide's 5f bands are much changed by spin–orbit coupling and by correlation, which are left out, so the figures for any edge that is made of them are only a rough guide.", "The remaining notes are on the crystal's structure and ground state.", "Pm is calculated as trivalent, with its 4f electrons held in the core, so their moment and levels are left out. Its PAW file is pslibrary's, regenerated with an added f projector that was set by agreement with VASP.", "A partly filled 5f shell has several states in r²SCAN, and a calculation can end in one that is up to 0.1 eV per atom above the lowest, with another gap and another ranking of the magnetic orders.", "The ground state's moments on neptunium are the spins alone, without the orbital moments that spin–orbit coupling brings. The real moments on neptunium, and their order, may be quite different, or they may vanish.", "r²SCAN puts the filled 5f levels of neptunium too high and the empty ones too low, so the real gap may be much wider than r²SCAN's.", "With spin–orbit coupling a gap in r²SCAN is usually too narrow, so it needn't be nearer the real one than the gap without.", "The ground state's values with spin–orbit coupling are our DFT code's without it, plus the changes that VASP finds in r²SCAN, since our DFT code can't add it with our PAW files that hold 4f electrons in the core.", "r²SCAN can choose the wrong magnetic order, or give one to a crystal that really has none."], "caution": "Some of these results are doubtful; see the notes after them.", "structure": {"cell": {"a": 5.973, "b": 9.836, "c": 3.579}, "sites": [["Pm", "4g", 0.0694, 0.322, 0], ["Np", "2b", 0, 0, 0.5], ["N", "4g", 0.224, 0.0479, 0], ["N", "4h", 0.1346, 0.8123, 0.5]], "relaxed_in": "r²SCAN", "starting_structure": "a calculated one from the Alexandria database"}, "values": {"electron_mass_mₑ": 1.3, "electron_masses_by_direction_mₑ": {"along c": 0.87, "along a": 0.91, "along b": 7.8}, "electron_density_of_states_mass_mₑ": 2.7, "effective_density_of_conduction_states_at_300_K_per_cm3": 1.1e+20, "distance_to_the_next_conduction_band_of_its_spin_eV": 0.0, "hole_mass_mₑ": 8.4, "hole_masses_by_direction_mₑ": {"along a": 5.2, "along b": 6.1, "along c": "over 50"}, "hole_density_of_states_mass_mₑ": 8.3, "effective_density_of_valence_states_at_300_K_per_cm3": 6e+20, "distance_to_the_next_valence_band_of_its_spin_eV": 0.0}, "ground_state": {"method": "r²SCAN", "program": "our DFT code", "energy_above_hull_meV_per_atom": 0, "magnetic_order_without_4f_moments": "antiferromagnetic"}, "notes_on_the_results": {"notes": ["Two bands of one spin meet at the conduction bottom, to within 5 meV.", "Holes: 5.17 mₑ along a, 6.11 along b and 520 along c, with a harmonic mean of 8.36. Their density-of-states mass, with all bands and valleys, is 8.32 mₑ. At the edge's own wavevector, the next band of its spin lies 0.13 eV lower. Among the states within 0.1 eV of the edge, that vertical distance falls to zero.", "The gap of these bands, 1.02 eV, is well under HSE06's, 2.18, so their edges may be other states than the real ones, or have other shapes.", "The magnetic cell is twice as large as the crystal's primitive cell. That folds the bands, so the next band can be the same one, brought from another wavevector.", "The remaining notes are on the crystal's structure and ground state.", "The ground state's band edges weren't searched for again with spin–orbit coupling, so its gap with that may be too wide."], "on_the_method": {"known_error": "We have no test on magnets or on bands as narrow as its holes', whose masses depend strongly on the functional, and whose real carriers often hop as small polarons."}}, "run_times": {"this_property": ["Our DFT code, r²SCAN single point with band energies, 7 runs (28 atoms, 90 k-points, spin-polarised): from 47 s (bands at 30 k-points) to 7.3 min (bands at 320 k-points) on 16 vCPUs, summing to 17 min.", "BoltzTraP2, band interpolation and Boltzmann transport (28 atoms, 20 bands, 484 irreducible k-points): 16 s on 4 vCPUs (AMD EPYC).", "Together these used 4.6 vCPU-hours."]}}